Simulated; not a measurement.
{"formula": "HgTiI3", "space_group": "P-6c2", "property": "refractive index and optical absorption", "method": {"name": "r²SCAN+U+rVV10 by independent particles, moved to HSE06's gap, without excitons, local fields, phonons or spin–orbit coupling", "program": "dft", "known_error": "We have no test on magnets, and in our tests on 54 other crystals with direct gaps over 1.2 eV, it missed the refractive index measured below the gap by 3% on average."}, "notes": ["HSE06 can hold up moments and open a false gap in a compound that is really a metal, as many with one d electron or a mixed valence are.", "The onsets share the error of HSE06's gap. In our tests on 44 magnetic insulators of 3d metals, HSE06 missed the measured gap, mostly an edge of absorption, by 0.7 eV on average, and was usually too wide.", "The remaining notes are on the crystal's structure and ground state.", "In our tests on five chlorides and bromides, the gap in r²SCAN with a U was up to 1.5 eV too narrow.", "r²SCAN+U+rVV10 can choose the wrong magnetic order, or give one to a crystal that really has none.", "A U can give moments to a compound with one d electron that really has none, as it does the metal SrVO₃, and VO₂, whose ions really pair."], "values": {"refractive_index_at_long_wavelengths": 2.41, "electronic_permittivity": 5.82, "refractive_index_at_589_nm": 2.6, "refractive_index_at_589_nm_by_polarisation": {"across c": 2.55, "along c": 2.71}, "birefringence_at_long_wavelengths": 0.201, "birefringence_at_589_nm": 0.161, "abbe_number": null, "onset_of_direct_absorption_at_1_per_μm_eV": 1.21, "onset_above_band_gap_eV": 0.15, "onset_of_direct_absorption_at_10_per_μm_eV": 1.98, "direct_absorption_at_589_nm_per_μm": 10, "efficiency_of_an_ideal_solar_cell_0.5_μm_thick_by_direct_absorption_percent": 27.3}, "structure": {"cell": {"a": 8.521, "c": 6.679}, "sites": [["Hg", "2a", 0, 0, 0], ["Ti", "2c", "1/3", "2/3", 0], ["I", "6k", 0.0571, 0.4103, 0.25]], "relaxed_in": "r²SCAN+U+rVV10 (U = 1.4 eV on Ti)", "starting_structure": "a calculated one, made by putting other elements into a structure from the Materials Project or the Crystallography Open Database and relaxing it with the learned potential PET-OMat"}, "ground_state": {"method": "r²SCAN+U+rVV10", "program": "dft", "energy_above_hull_meV_per_atom": 122, "magnetic_order": "antiferromagnetic"}, "notes_on_the_results": {"notes": ["Every transition is moved up by 0.40 eV, which makes the least direct gap 1.18 eV, as in HSE06. The band gap in HSE06 is 1.06 eV, and without phonons nothing is absorbed between the two.", "The transition across r²SCAN+U+rVV10's least direct gap, at K, is forbidden or nearly so: its Kane energy 2|p|²/m is under 0.01 eV. The first transition at that point whose mean Kane energy is 1 eV or more lies 1.94 eV higher.", "The polarisations' onsets lie close together: their spread, from where one reaches 1 per μm to where all do, is 0.08 eV.", "Up to 8 eV, the mean ε₂, smoothed by 0.1 eV, has peaks of 3.2 at 2.2 eV, 4.2 at 3.1 eV, 5.6 at 3.6 eV and 4.5 at 5.9 eV.", "Light of 589 nm lies above the direct gap, so the index there is the real part of a complex one, which we haven't tested and which can change fast with the wavelength. The mean index doesn't rise from 656 nm to 486, where it is 2.74 and 2.46, so it has no Abbe number.", "Sunlight (AM1.5G) offers 45.3 mA/cm² above the band gap of 1.06 eV, of which a film 500 nm thick on a mirror, with no reflection at its front, absorbs 38.9 by direct transitions. With only the radiative loss of a perfect absorber with that gap, a film's efficiency would be 27.3%.", "In a magnet one shift for all transitions is crude, and those within an ion's own shell, which colour many such crystals, are missing. Local fields would lower the index and the absorption most for light polarised perpendicular to its chains. If p, d or f levels of Hg and I form a band edge, spin–orbit coupling mixes them, which can brighten a weak or forbidden transition, though not one that parity forbids."]}, "run_times": {"this_property": ["HSE06 single point with band energies, 2 runs (10 atoms, 3×3×3 k-mesh, spin-polarised): 58 s (bands at 4 k-points) and 95 s (bands at 5 k-points) on 16 vCPUs (AMD EPYC).", "PBEsol+U single point, 2 runs (10 atoms, 12 k-points, spin-polarised): 6 s each on 4 vCPUs (AMD EPYC).", "PBEsol+U search for the lowest filling of the orbitals (10 atoms, 12 k-points, spin-polarised, light settings): 37 s on 4 vCPUs (AMD EPYC).", "r²SCAN+U+rVV10 single point with independent-particle optics (10 atoms, 150 k-points, 163 bands, k·p interpolation between the k-points, spin-polarised): 94 s on 16 vCPUs (Intel Xeon).", "r²SCAN+U+rVV10 single point with independent-particle optics (10 atoms, 150 k-points, 1 k-point for the optics, 29 empty bands, spin-polarised): 67 s on 16 vCPUs (Intel Xeon).", "Together these used 87 vCPU-minutes."]}}